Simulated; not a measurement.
{"formula": "LaRuSn2", "space_group": "Cmcm", "property": "optical response and colour of a metal", "method": {"name": "r²SCAN", "program": "dft", "known_error": "In our tests on 21 metals, its reflectance near 633 nm missed the measured one by 4 percentage points in the median, but by 19 to 28 in copper, TiN and AuAl₂, and in an earlier test by 38 in VN."}, "notes": ["The spectrum is that of independent particles, without local fields or spin–orbit coupling. The free electrons' damping isn't calculated, but taken as 0.1 eV. The transitions between bands are smeared by 0.1 eV, and their lifetimes, which would smooth peaks and dips, are left out.", "A reflectance is a flat surface's at normal incidence, and the colour is that of its mirror reflection in daylight. They and ε are means over polarisations. The film is free-standing and has that mean ε, and the sunlight is AM1.5G. The sphere is far smaller than the wavelength, and a value for a range is a mean over photon energy. The dip is the lowest clear local minimum from 390 to 750 nm, and its place is only rough.", "r²SCAN misplaces the f levels of La, so the transitions from or to them are unreliable.", "The lowest plasmon is taken as the first energy at which ε₁ rises through zero with an ε₂ under 2, or under 5 if that zero is sharp. The strongest peak of energy loss can lie far higher. Over 8 eV ε₁ often grazes zero, so the plasmon can be many eV wide, and another zero could have counted. Its energy hasn't been tested against measurement."], "caution": "The crystal's structure or ground state is in some doubt; see the notes after the results.", "structure": {"cell": {"a": 4.552, "b": 19.085, "c": 4.612}, "sites": [["La", "4c", 0, 0.1135, 0.25], ["Ru", "4c", 0, 0.3221, 0.25], ["Sn", "4c", 0, 0.4558, 0.25], ["Sn", "4c", 0, 0.7494, 0.25]], "relaxed_in": "r²SCAN", "starting_structure": "a calculated one from the Alexandria database"}, "values": {"unscreened_plasma_energy_of_free_electrons_eV": 4.04, "least_unscreened_plasma_energy_over_polarisations_eV": 2.66, "polarisation_of_plasmon_and_onset": "along c", "lowest_plasmon_eV": 13.43, "interband_onset_eV": null, "reflectance_percent": {"450 nm": 38, "550 nm": 40, "633 nm": 45, "650 nm": 46}, "permittivity_at_633_nm": {"ε1": 0.14, "ε2": 11}, "dip_in_reflectance": {"wavelength_nm": 440, "reflectance_percent": 38}, "interband_ε2": {"0.5 eV": 48, "0.75 eV": 31, "1 eV": 25, "1.25 eV": 20, "1.5 eV": 16, "2 eV": 11, "3 eV": 12, "5 eV": 8.4}, "colour_CIELAB": {"L*": 70, "a*": 2, "b*": 2, "C*": 3}, "sunlight_absorbed_by_an_opaque_piece_percent": 47, "daylight_through_a_10_nm_film_percent": 38, "width_of_hyperbolic_range_eV": 0.0, "absorption_of_a_small_sphere_in_water_um2_per_um3": {"400 to 700 nm": 18, "700 to 1350 nm": 7.9}, "mean_interband_ε2_from_800_to_2500_nm": 26}, "ground_state": {"method": "r²SCAN", "program": "dft", "energy_above_hull_meV_per_atom": 53, "magnetic_order": "none"}, "notes_on_the_results": {"notes": ["The free electrons' plasma energy is 4.04 eV (4.5 along a, 2.7 along b and 4.7 along c). The plasmon is given for light polarised along c, where the crystal conducts best. That polarisation's ε₁ first rises through zero at 1.97 eV, but with an ε₂ of 9.8 that is too damped to count as a plasmon. The lowest zero that is sharp, or has little loss, is the plasmon at 13.43 eV.", "Up to 8 eV, the mean ε₂ of the transitions between bands has local peaks of 13 at 3.2 eV and 8.9 at 5.8 eV. For light polarised along c, the ε₂ of the transitions between bands is already over 1 at 0.3 eV, the lowest energy that is looked at, so no onset is given. A clear window, in which it stays under 1 just above the plasmon, is looked for only where the plasmon lies under 5 eV.", "At 633 nm, by axis, ε is −1.6 + 9.5i along a, 2.3 + 15i along b and −0.24 + 9.8i along c. Depending on the polarisation, it reflects 45% along a, 46% along b and 42% along c, a contrast of 4 points.", "The absorption of a small sphere of it in water has no strong, clear peak between 0.5 and 5 eV, but rises to 59 μm² per μm³ by 5 eV. The sphere's plasmon needs ε₁ near −3.5 and a small ε₂.", "From 3.34 eV to 4.49 eV, ε₁ is negative for one polarisation and positive for another, and that is the widest of several such stretches. But to count as hyperbolic it has to be larger in size than ε₂ in both, and no such range is 0.05 eV wide. Within that stretch it comes nearest at 3.68 eV, where ε is 3.5 + 9.9i along a, −2.6 + 12i along b and 1.5 + 11i along c.", "The remaining notes are on the crystal's structure and ground state.", "Another structure of this formula, one from Alexandria in space group Cmcm too but with its atoms arranged differently, lies 35 meV per atom below the crystal."]}, "run_times": {"this_property": ["r²SCAN single point with independent-particle optics (8 atoms, 320 k-points, 160-point k-mesh for the optics, 148 bands, k·p interpolation between the k-points): 3.6 min on 4 vCPUs (Intel Xeon)."]}}